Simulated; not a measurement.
{"formula": "Li4PdPuO6", "space_group": "C2", "property": "electric field gradients and quadrupole couplings", "method": {"name": "r²SCAN+U (U = 1 eV on Pu)", "program": "dft", "known_error": "In our tests on 74 crystals, none a known magnet or with a U, 83 quadrupole couplings lay typically 10% from the measured ones, but small ones can be far off, and in four salts with nearly degenerate d orbitals Fe's Mössbauer splittings were mostly 1.6 to 3 times too large."}, "notes": ["The gradients are for atoms at rest. Vzz is the tensor's principal value of largest size. A coupling is the size of eQVzz/h, for the isotope's tabulated quadrupole moment Q (Stone, IAEA, INDC(NDS)-0833, 2021). A site's number counts its element's sites in the structure's order.", "Spin–orbit coupling is left out, which can move the gradients at and beside Pu. In our tests it moved some heavy elements' by next to nothing, and Bi's in Bi₂Se₃ by over half.", "The gradients are those of the magnetic state, whose order, uneven filling of the orbitals or slight distortion can give a site a gradient or an asymmetry that the structure's symmetry forbids. Where it makes a site's atoms differ, the largest is given. An NQR line leaves out the hyperfine field of that order, which would split it.", "The remaining notes are on the crystal's structure and ground state.", "With spin–orbit coupling a gap in r²SCAN+U is usually too narrow, so it needn't be nearer the real one than the gap without.", "r²SCAN+U can choose the wrong magnetic order, or give one to a crystal that really has none."], "caution": "The crystal's structure or ground state is in some doubt; see the notes after the results.", "values": {"sites": {"Li1": {"Vzz_1e21_V_per_m2": 0.133, "asymmetry": 0.79, "Vzz_axis": "along b", "isotope": "7Li", "quadrupole_coupling_size_MHz": 0.129, "highest_NQR_line_MHz": 0.071}, "Li2": {"Vzz_1e21_V_per_m2": -0.22, "asymmetry": 0.17, "Vzz_axis": "towards a neighbouring O", "isotope": "7Li", "quadrupole_coupling_size_MHz": 0.213, "highest_NQR_line_MHz": 0.107}, "Li3": {"Vzz_1e21_V_per_m2": -0.139, "asymmetry": 0.46, "Vzz_axis": "at 36° to its shortest bond (to O)", "isotope": "7Li", "quadrupole_coupling_size_MHz": 0.135, "highest_NQR_line_MHz": 0.07}, "Li4": {"Vzz_1e21_V_per_m2": -0.065, "asymmetry": 0.29, "Vzz_axis": "along c", "isotope": "7Li", "quadrupole_coupling_size_MHz": 0.063, "highest_NQR_line_MHz": 0.032}, "Pd": {"Vzz_1e21_V_per_m2": null}, "Pu": {"Vzz_1e21_V_per_m2": null}, "O1": {"Vzz_1e21_V_per_m2": 12.7, "asymmetry": 0.07, "isotope": "17O", "quadrupole_coupling_size_MHz": 7.83, "highest_NQR_line_MHz": 2.35}, "O2": {"Vzz_1e21_V_per_m2": 12.0, "asymmetry": 0.09, "isotope": "17O", "quadrupole_coupling_size_MHz": 7.44, "highest_NQR_line_MHz": 2.23}, "O3": {"Vzz_1e21_V_per_m2": 12.0, "asymmetry": 0.08, "isotope": "17O", "quadrupole_coupling_size_MHz": 7.45, "highest_NQR_line_MHz": 2.23}}}, "structure": {"cell": {"a": 5.259, "b": 9.343, "c": 5.217, "beta": 106.93}, "sites": [["Li", "2a", 0, 0, 0], ["Li", "2a", 0, 0.2808, 0], ["Li", "2a", 0, 0.6016, 0], ["Li", "2b", 0, 0.4662, 0.5], ["Pd", "2b", 0, 0.1321, 0.5], ["Pu", "2b", 0, 0.8005, 0.5], ["O", "4c", 0.2184, 0.2876, 0.7389], ["O", "4c", 0.2419, 0.1308, 0.2585], ["O", "4c", 0.2301, 0.9789, 0.741]], "relaxed_in": "r²SCAN+U (U = 1 eV on Pu)", "starting_structure": "a calculated one from the Open Quantum Materials Database"}, "ground_state": {"method": "r²SCAN+U", "program": "dft", "energy_above_hull_meV_per_atom": 60, "magnetic_order": "antiferromagnetic"}, "notes_on_the_results": {"notes": ["In 10²¹ V/m², Vzz comes out as −2.51 (asymmetry 0.09) at Pd. That isn't given as a value, since it's what is left of large parts that cancel, on which our codes have disagreed.", "In 10²¹ V/m², Vzz comes out as +15.3 (asymmetry 0.22) at Pu. That isn't given as a value, since the f shell may be partly filled, and this calculation can't be relied on for which of its orbitals are filled.", "The remaining notes are on the crystal's structure and ground state.", "The ground state's moments on plutonium are the spins alone, without the orbital moments that spin–orbit coupling brings. The real moments on plutonium, and their order, may be quite different, or they may vanish.", "The electrons with a U may settle in several states, and this is the lowest that a search found in this cell."]}, "run_times": {"this_property": ["r²SCAN+U single point with electric field gradients (24 atoms, 144 k-points, spin-polarised): 3.7 min on 16 vCPUs (Intel Xeon)."]}}